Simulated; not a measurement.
{"formula": "Sn2(PO4)2(SO4)", "space_group": "Cc", "property": "band gap", "method": {"name": "HSE06, without phonons or spin–orbit coupling, but for the values that name the coupling", "program": "dft"}, "notes": ["The change that spin–orbit coupling makes to the gap is from HSE06 made self-consistent with it."], "caution": "The crystal's structure or ground state is in some doubt; see the notes after the results.", "structure": {"cell": {"a": 14.86, "b": 8.634, "c": 8.947, "beta": 124.51}, "sites": [["Sn", "4a", 0, 0.241, 0], ["Sn", "4a", 0.2233, 0.2502, 0.6277], ["P", "4a", 0.1124, 0.0288, 0.814], ["P", "4a", 0.2564, 0.4072, 0.3255], ["S", "4a", 0.4624, 0.0892, 0.7977], ["O", "4a", 0.0638, 0.1364, 0.8843], ["O", "4a", 0.0187, 0.073, 0.1674], ["O", "4a", 0.0682, 0.347, 0.4408], ["O", "4a", 0.145, 0.344, 0.1747], ["O", "4a", 0.2026, 0.073, 0.4658], ["O", "4a", 0.1619, 0.1215, 0.7336], ["O", "4a", 0.279, 0.3818, 0.5137], ["O", "4a", 0.2587, 0.4166, 0.8063], ["O", "4a", 0.3455, 0.3271, 0.3159], ["O", "4a", 0.3793, 0.1628, 0.8155], ["O", "4a", 0.4602, 0.0797, 0.3162], ["O", "4a", 0.4387, 0.1157, 0.6158]], "relaxed_in": "r²SCAN", "starting_structure": "a calculated one from the Materials Project"}, "values": {"band_gap_eV": 5.29, "gap_type": "direct", "valence_top_at": "Γ", "conduction_bottom_at": "Γ", "least_direct_gap_eV": 5.29, "band_gap_with_spin_orbit_eV": 5.29, "least_direct_gap_with_spin_orbit_eV": 5.29}, "ground_state": {"method": "r²SCAN", "program": "dft", "energy_above_hull_meV_per_atom": 0, "band_gap_eV": 4.1, "band_gap_with_spin_orbit_eV": 4.1, "magnetic_order": "none"}, "notes_on_the_results": {"notes": ["The remaining notes are on the crystal's structure and ground state.", "The crystal's relaxation moved far from the starting structure."], "on_the_method": {"known_error": "In our tests on crystals other than halides to which it gave 4 to 6 eV, HSE06 missed 14 measured band gaps by 0.4 eV on average, nearly always too narrow, and 28 edges of absorption by as much, either way."}}, "run_times": {"this_property": ["HSE06 single point with band energies (34 atoms, 16 k-points, bands at 3 k-points): 68 s on 16 vCPUs (AMD EPYC).", "HSE06 single point (34 atoms, 2×2×2 k-mesh): 17 s on 16 vCPUs (AMD EPYC).", "HSE06+SOC single point (34 atoms, 2×2×2 k-mesh): 1.9 min on 16 vCPUs (AMD EPYC).", "Together these used 54 vCPU-minutes."]}}